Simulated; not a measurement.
{"formula": "Au2(SeO3)2(SeO4)", "space_group": "Cmc2_1", "property": "spontaneous polarisation and its reversal", "method": {"name": "r²SCAN+rVV10, with a search for a non-polar structure from which the Berry phase could be followed, at 0 K", "program": "The DFT code, with our own scripts for that search", "known_error": "In our tests on eight crystals a second program repeated the reference's energy within about 4 meV per atom, but those references all had sound paths to their crystals, and lay less than 200 meV per atom above them."}, "notes": ["The reference was relaxed with its symmetry held, and is given with its own axes, origin and order of sites.", "The search went on to far references, which take a large shear, or a shift of over 1.2 Å for some atom or 0.56 Å as a root mean square.", "Of six far references that were found, DFT was given only the one that a learned potential, PET-OMat, chose after relaxing each itself. No value here is the potential's.", "The values leave out spin–orbit coupling.", "The remaining notes are on the crystal's structure and ground state.", "In our tests on compounds of Rh, Ir, Pd, Pt or Au with oxygen or a halogen, the gap in r²SCAN+rVV10 was typically 30 to 50% narrower than HSE06's, which may itself be too wide."], "caution": "Some of these results are doubtful; see the notes after them.", "structure": {"cell": {"a": 16.738, "b": 6.293, "c": 8.269}, "sites": [["Au", "8b", 0.1597, 0.0324, 0], ["Se", "4a", 0, 0.1351, 0.6558], ["Se", "8b", 0.1605, 0.4587, 0.3785], ["O", "4a", 0, 0.2349, 0.476], ["O", "4a", 0, 0.2897, 0.8111], ["O", "8b", 0.0793, 0.0362, 0.1783], ["O", "8b", 0.1533, 0.3461, 0.0219], ["O", "8b", 0.1698, 0.2776, 0.535], ["O", "8b", 0.2402, 0.0287, 0.8212]], "relaxed_in": "r²SCAN+rVV10", "starting_structure": "a measured one from the Crystallography Open Database"}, "values": {"spontaneous_polarisation_μC_per_cm2": null, "switching_barrier_upper_bound_meV_per_atom": null, "polar_well_depth_upper_bound_meV_per_atom": null, "ideal_switching_field_upper_bound_MV_per_cm": null, "reference_energy_above_the_crystal_meV_per_atom": 289, "reference_structure": {"space_group": "Cmcm", "cell": {"a": 19.062, "b": 6.51, "c": 6.469}, "sites": [["Au", "8g", 0.1632, 0.0014, 0.25], ["Se", "4c", 0, 0.1734, 0.25], ["Se", "8e", 0.3409, 0, 0], ["O", "8e", 0.2533, 0, 0], ["O", "8f", 0, 0.3007, 0.0383], ["O", "8g", 0.0608, 0.9727, 0.25], ["O", "8g", 0.1563, 0.3047, 0.25], ["O", "8g", 0.1632, 0.6951, 0.25]]}}, "ground_state": {"method": "r²SCAN+rVV10", "program": "dft", "energy_above_hull_meV_per_atom": 8, "magnetic_order": "none"}, "notes_on_the_results": {"notes": ["No polarisation or barrier is given. The reference is a non-polar structure halfway to the reversed crystal, but it has no gap, or one under 0.15 eV, in r²SCAN+rVV10 (whose gaps are usually too narrow). Each atom is taken straight to a nearby place of its kind in the reversed copy, so routes on which a group turns far, and most on which layers slide, aren't tried.", "With no path to it, a reference this high says little of how firmly the crystal is polar, and no depth is given for the polar well.", "A far one, in space group C222_1, lies 335 meV per atom above the crystal. It gives no polarisation, since it has no gap, or one under 0.15 eV, in r²SCAN+rVV10 (whose gaps are usually too narrow)."]}, "run_times": {"this_property": ["r²SCAN+rVV10 relaxation, 4 runs (30 atoms): from 24 s (24 k-points, 12 steps) to 77 s (100 k-points, 8 steps) on 16 vCPUs (AMD EPYC), summing to 3.1 min.", "r²SCAN+rVV10 single point, 2 runs (30 atoms): 21 s (216 k-points) and 51 s (200 k-points) on 16 vCPUs (AMD EPYC).", "The learned potential PET-OMat, screening of polarisation-switching paths (30 atoms, 6 paths): 44 s on 4 vCPUs (Intel Xeon).", "Together these used 72 vCPU-minutes."]}}